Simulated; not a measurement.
{"formula": "KHC2O4", "space_group": "P2_1/c", "property": "relaxed structure and formation energy", "method": {"name": "r²SCAN+rVV10", "program": "dft", "known_error": "On molecular and organic crystals with hydrogen in our tests, none with a Hubbard U, it put 14 formation energies 0.1 eV per atom below their measured enthalpies, and made volumes 5% too small, on average. Its competing phases and elements may have used one too. Put on one zero, their energies agreed within 0.13 meV per atom in nine of ten, but about one magnetic run in fifty ended in another state."}, "notes": ["A learned potential took the relaxation's first steps, and DFT finished it. No distortion of lower symmetry was looked for, except any that an order of spins or orbitals brings, so the crystal may be unstable against one.", "The hull is built from a list of measured and predicted phases of these elements, in the same method. Most of those were relaxed by a learned potential and then loosely by DFT, which in a few left the potential's cell as it was.", "A label such as C1 counts that element's sites, in the structure's order.", "The formation energy is relative to bcc K, H₂ molecules, graphite and O₂ molecules.", "Our list of phases has no other structure of this formula, so none was compared.", "The gap in r²SCAN+rVV10 is typically 20 to 30% too narrow, by our tests."], "values": {"formation_energy_eV_per_atom": -1.425, "energy_above_hull_meV_per_atom": 82, "cohesive_energy_eV_per_atom": 5.18, "band_gap_eV": 3.35, "gap_is_direct": false, "least_direct_gap_eV": 3.41, "density_g_per_cm3": 2.21, "volume_Å3_per_atom": 12.03, "magnetic_order": "none", "dimensions_of_bonding": 3, "is_polar": false, "nearest_neighbours_Å": {"H–O": 1.05, "C–O": 1.22, "K–O": 2.7}, "neighbours": {"K": "9 O (7 at 2.70 to 2.90 and 2 at 3.28 to 3.44 Å) [1 more O at 3.63 Å]", "H": "1 O at 1.05 Å, facing 1 O at 1.46 Å (O–H···O 173°)", "C1 and C2": "2 O at 1.22 to 1.31 Å (125 to 127° apart) and 1 C at 1.55 Å", "O1": "1 C at 1.26 Å and 1 K at 2.70 Å", "O2": "1 C at 1.22 Å and 3 K (1 at 2.75, 1 at 2.76 and 1 at 3.28 Å)", "O3": "1 C at 1.24 Å and 3 K (1 at 2.76, 1 at 2.77 and 1 at 2.80 Å)", "O4": "1 H at 1.05 Å, 1 C at 1.31 Å and 2 K at 2.90 and 3.44 Å"}, "shortest_distances_of_other_pairs_Å": {"K–C": 3.4}, "lowest_mixture_of_other_formulas": [{"formula": "KHCO3", "space_group": "P-1", "share_of_atoms": 0.75, "formation_energy_eV_per_atom": -1.664, "structure_is_from": "the Materials Project"}, {"formula": "CO2", "space_group": "Pa-3", "share_of_atoms": 0.188, "formation_energy_eV_per_atom": -1.384, "structure_is_from": "the Materials Project"}, {"formula": "C", "share_of_atoms": 0.062}], "energy_above_that_mixture_meV_per_atom": 82}, "structure": {"cell": {"a": 4.243, "b": 12.938, "c": 7.086, "beta": 98.37}, "sites": [["K", "4e", 0.2145, 0.0666, 0.2623], ["H", "4e", 0.1411, 0.7243, 0.9818], ["C", "4e", 0.3052, 0.155, 0.7189], ["C", "4e", 0.4125, 0.6748, 0.6198], ["O", "4e", 0.1359, 0.2326, 0.6657], ["O", "4e", 0.2709, 0.6025, 0.5348], ["O", "4e", 0.2713, 0.0652, 0.6572], ["O", "4e", 0.3437, 0.7277, 0.0864]], "relaxed_in": "r²SCAN+rVV10", "before_relaxation": {"source": "a calculated one from the Materials Project", "space_group": "P2_1/c", "cell": {"a": 4.49, "b": 12.924, "c": 7.99, "beta": 105.46}, "sites": [["K", "4e", 0.1862, 0.0673, 0.2728], ["H", "4e", 0.1403, 0.7247, 0.9823], ["C", "4e", 0.3142, 0.1524, 0.7111], ["C", "4e", 0.4025, 0.6721, 0.6292], ["O", "4e", 0.1317, 0.2289, 0.6636], ["O", "4e", 0.2486, 0.5991, 0.5522], ["O", "4e", 0.2911, 0.0638, 0.6446], ["O", "4e", 0.3449, 0.7294, 0.088]]}}, "notes_on_the_results": {"notes": ["No moments survive from a start with parallel spins.", "The band gap is indirect, from a point near k = (0.38, 0, 0.3) to Γ. The least direct gap lies at Γ. Here k is in the reciprocal axes of the conventional cell."]}, "run_times": {"relaxation_and_ground_state": ["The learned potential PET-MAD, first guess at the structure, which DFT may not use (32 atoms): 15 s on 4 vCPUs (AMD EPYC).", "r²SCAN+rVV10 single point, 2 runs (32 atoms): 10 s (24 k-points, spin-polarised) and 14 s (108 k-points) on 16 vCPUs (AMD EPYC).", "r²SCAN+rVV10 relaxation, 2 runs (32 atoms): 11 s (36 k-points, 2 steps) and 19 s (24 k-points, 11 steps) on 16 vCPUs (AMD EPYC).", "r²SCAN+rVV10 single point with band energies, 3 runs (32 atoms, 36 k-points): from 7 s (bands at 25 k-points) to 16 s (bands at 93 k-points) on 16 vCPUs (AMD EPYC), summing to 30 s.", "Together these used 23 vCPU-minutes."]}}